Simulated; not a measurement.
{"formula": "CaYMgGa", "space_group": "F-43m", "property": "optical response and colour of a metal", "method": {"name": "r²SCAN", "program": "dft", "known_error": "In our tests on 21 metals, its reflectance near 633 nm missed the measured one by 4 percentage points in the median, but by 19 to 28 in copper, TiN and AuAl₂, and in an earlier test by 38 in VN."}, "notes": ["The spectrum is that of independent particles, without local fields or spin–orbit coupling. The free electrons' damping isn't calculated, but taken as 0.1 eV. The transitions between bands are smeared by 0.1 eV, and their lifetimes, which would smooth peaks and dips, are left out.", "A reflectance is a flat surface's at normal incidence, and the colour is that of its mirror reflection in daylight. They and ε are means over polarisations. The film is free-standing and has that mean ε, and the sunlight is AM1.5G. The sphere is far smaller than the wavelength, and a value for a range is a mean over photon energy. The dip is the lowest clear local minimum from 390 to 750 nm, and its place is only rough.", "The lowest plasmon is taken as the first energy at which ε₁ rises through zero with an ε₂ under 2, or under 5 if that zero is sharp. The strongest peak of energy loss can lie far higher. Over 8 eV ε₁ often grazes zero, so the plasmon can be many eV wide, and another zero could have counted. Its energy hasn't been tested against measurement."], "values": {"unscreened_plasma_energy_of_free_electrons_eV": 3.03, "lowest_plasmon_eV": 11.1, "interband_onset_eV": null, "reflectance_percent": {"450 nm": 60, "550 nm": 57, "633 nm": 56, "650 nm": 54}, "permittivity_at_633_nm": {"ε1": 1.7, "ε2": 24}, "dip_in_reflectance": {"wavelength_nm": 740, "reflectance_percent": 50}, "interband_ε2": {"0.5 eV": 24, "0.75 eV": 64, "1 eV": 29, "1.25 eV": 18, "1.5 eV": 21, "2 eV": 24, "3 eV": 11, "5 eV": 4.5}, "colour_CIELAB": {"L*": 80, "a*": 1, "b*": -2, "C*": 3}, "sunlight_absorbed_by_an_opaque_piece_percent": 42, "daylight_through_a_10_nm_film_percent": 21, "absorption_of_a_small_sphere_in_water_um2_per_um3": {"400 to 700 nm": 15, "700 to 1350 nm": 6.3}, "mean_interband_ε2_from_800_to_2500_nm": 32}, "structure": {"cell": {"a": 7.41}, "sites": [["Ca", "4a", 0, 0, 0], ["Y", "4b", 0.5, 0.5, 0.5], ["Mg", "4c", 0.25, 0.25, 0.25], ["Ga", "4d", 0.75, 0.75, 0.75]], "relaxed_in": "r²SCAN", "starting_structure": "a calculated one from the Alexandria database"}, "ground_state": {"method": "r²SCAN", "program": "dft", "energy_above_hull_meV_per_atom": 114, "magnetic_order": "none"}, "notes_on_the_results": {"notes": ["The mean ε₁ first rises through zero at 0.51 eV, but with an ε₂ of 31 that is too damped to count as a plasmon. The lowest zero that is sharp, or has little loss, is the plasmon at 11.10 eV.", "Up to 8 eV, the mean ε₂ of the transitions between bands has local peaks of 70 at 0.8 eV and 24 at 2.0 eV. It is already over 1 at 0.3 eV, the lowest energy that is looked at, so no onset is given. A clear window, in which it stays under 1 just above the plasmon, is looked for only where the plasmon lies under 5 eV.", "The absorption of a small sphere of it in water has no strong, clear peak between 0.5 and 5 eV, but rises to 118 μm² per μm³ by 5 eV. The sphere's plasmon needs ε₁ near −3.5 and a small ε₂."]}, "run_times": {"this_property": ["r²SCAN single point with independent-particle optics (4 atoms, 9×9×9 k-mesh, 62 bands, k·p interpolation between the k-points): 24 s on 4 vCPUs (AMD EPYC)."]}}